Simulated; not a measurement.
{"material": "amorphous SiO₂/largely crystalline HfO₂ with an oxide layer of 50% Ce and 50% Cs, at 3.6×10¹⁴ cations/cm²", "family": "thinner and thicker dipole layers between amorphous silica and largely crystalline hafnia", "design": {"dopant": "Ce", "codopant": "Cs", "share": 50, "cations": 4}, "added_cations_1e14_per_cm2": {"Ce": 1.81, "Cs": 1.81}, "method": "Learned potentials made this structure. NEP89 quenched the two films, and PET-MAD relaxed them, and then, with every mass set to 25 u, melted the middle of the stack at 5000 K, held it at 3200 K for 4.5 ps, cooled it to 1400 K in 9 ps and then to 100 K, and relaxed it. r²SCAN at 500 eV (PAW, Γ point, dipole correction) then relaxed it for up to 12 steps, towards 0.12 eV/Å. Atoms tagged 0 stayed where the potentials put them, and those tagged 2 moved as one body. The undoped stacks' and crystalline oxides' values were calculated beforehand in the DFT code, with the same PAW files. A threshold shift is the vacuum step of a blank, which is the same stack with a layer of HfO₂, less this stack's. The blank's layer has as many cations as this one. What HSE06 adds to the blank is taken from a blank with eight. No cell was tested for whether bonds still join the silica to the hafnia.", "check_against_measurements": "At this dose the method failed its check. With La, Al and Y, mean shifts from the blank were 0.165 V off, where predicting no shift gives 0.166, though the three came out in the measured order. From the stack with no layer, which wasn't the check's zero, they were 0.05 V off. The measured values were interpolated or scaled from other doses, and the other elements and quantities are unchecked at this one. No measured shift was compared for Ce. No measured shift was compared for Cs.", "limits": "There is no silicon channel, gate metal or fixed charge, and the layer was put at the interface by hand. The potentials have no explicit long-range electrostatics. PET-MAD's energies favour large dipoles more than r²SCAN's do, so it probably exaggerates differences between layers. The slab's free faces can set its gap. The melt's height is fixed by an assumed volume for each oxide, which the added thickness mostly repeats.", "note": "This is one small glass. Its step scatters from glass to glass by 0.6 to 1.2 V, depending on the layer, so only the mean of many is a prediction. A state's shares are as the DFT code divides it among the atoms, and another division would give other shares.", "zero_of_the_shifts": "The blank only adds HfO₂ to HfO₂, which should shift nothing, yet its vacuum step lies 0.21 ± 0.05 V from that of the stack with no layer, for an unknown cause. So the zero of these shifts is unsure by about that much, and those from the blank were mostly more negative than the measured ones.", "threshold_shift_of_all_cells_V": {"mean": -0.886, "standard_error": 0.075, "cells": 119, "mean_from_the_stack_with_no_layer": -0.658}, "r2SCAN": {"vacuum_step_hafnia_less_silica_eV": -0.748, "slab_gap_eV": 1.922, "highest_filled_state_shares": {"O": 0.95, "Si": 0.0, "Hf": 0.04, "Cs": 0.0, "Ce": 0.01}, "lowest_empty_state_shares": {"O": 0.05, "Si": 0.0, "Hf": 0.01, "Cs": 0.0, "Ce": 0.94}, "threshold_shift_V": -0.251, "largest_force_left_eV_per_angstrom": 0.114, "dopants": {"Ce": {"effective_coordination_number": 5.31, "oxygen_bond_angstrom": 2.242, "share_of_its_oxygens_on_Si": 0.0, "share_of_its_oxygens_on_Hf": 1.0}, "Cs": {"effective_coordination_number": 7.59, "oxygen_bond_angstrom": 3.21, "share_of_its_oxygens_on_Si": 0.71, "share_of_its_oxygens_on_Hf": 0.71}}, "Si_O_Si_bridges": 43, "oxygens_on_one_Si": 9, "O_O_bonds": 0}, "structure_from_the_learned_potentials": {"cell_angstrom": [10.5, 10.5, 28.0], "elements": "O O Si O O O O Si Si O O Si O O O Si O O Si Si Si O O Si O O O Si O O Si Si O O O O O Si Si O O O Si Si O O Si O O Si O O O O O O O O O Si O Si Si O O O O Si Si O O Si O Hf O Hf O Hf Hf O O Hf Hf O O O O Hf O O O O O O O Hf O Hf O Hf O Hf O O Hf O O Hf O O O Hf O Hf O O O O O Hf O O O Hf O O O O Hf Hf O Hf Hf Hf O O O Hf O O O O O Hf Cs Ce O O O Ce O O Cs", "tags": "011101000101001110010010000011001100010010101110111010100001101011110111112211121121222211222112111112122111222222221111121112121221121222211222111111111", "positions_angstrom": [[2.293, 9.936, 7.031], [7.808, 0.528, 9.853], [5.157, 7.372, 11.784], [1.502, 6.223, 12.232], [10.026, 10.475, 7.237], [9.498, 7.02, 12.011], [7.614, 9.796, 5.928], [3.198, 8.731, 6.437], [0.568, 2.601, 8.504], [2.5, 10.345, 14.91], [9.346, 1.275, 5.14], [4.085, 10.378, 11.501], [1.461, 1.271, 8.512], [9.196, 4.045, 5.271], [5.851, 3.366, 12.424], [6.454, 5.868, 9.58], [4.353, 0.638, 12.862], [6.15, 9.936, 8.083], [1.002, 10.329, 7.931], [7.13, 3.733, 11.543], [3.392, 6.002, 7.313], [3.493, 7.612, 7.59], [7.951, 4.986, 12.228], [0.441, 7.893, 5.637], [5.853, 1.203, 6.122], [0.282, 7.858, 7.278], [1.754, 5.787, 7.38], [6.083, 5.442, 6.579], [7.816, 6.606, 10.098], [5.09, 0.422, 10.338], [0.398, 6.431, 8.089], [9.341, 2.633, 6.06], [6.64, 4.314, 10.075], [3.444, 2.359, 7.103], [2.081, 8.043, 5.365], [0.166, 2.857, 6.962], [4.703, 9.292, 5.955], [3.049, 3.402, 8.12], [6.062, 10.117, 6.467], [10.09, 9.16, 5.056], [2.462, 7.135, 14.629], [6.029, 2.026, 8.582], [1.166, 10.482, 15.814], [9.2, 10.286, 5.831], [0.849, 9.471, 9.287], [1.703, 3.645, 9.016], [1.002, 10.023, 10.794], [9.614, 5.577, 7.493], [10.233, 0.573, 11.108], [2.731, 6.167, 13.361], [9.763, 2.494, 9.445], [6.267, 6.156, 8.022], [6.727, 7.36, 12.363], [4.55, 5.86, 6.112], [2.484, 0.118, 11.106], [10.116, 6.56, 5.125], [7.469, 5.895, 5.806], [5.995, 3.833, 6.583], [8.076, 2.392, 7.04], [6.264, 0.568, 9.254], [4.455, 8.797, 11.596], [9.087, 5.544, 5.916], [8.985, 1.473, 10.456], [3.85, 4.76, 8.283], [0.87, 8.644, 11.624], [2.901, 4.598, 13.758], [5.232, 6.598, 10.354], [0.484, 7.104, 11.315], [6.465, 2.39, 7.065], [8.223, 2.497, 11.478], [0.46, 6.608, 9.724], [7.995, 6.528, 11.709], [9.831, 4.493, 19.368], [7.998, 5.284, 18.584], [4.606, 0.505, 20.935], [8.098, 1.767, 22.514], [9.246, 2.165, 15.66], [0.817, 5.825, 18.727], [4.773, 3.872, 14.025], [6.344, 2.918, 22.943], [2.454, 6.93, 18.555], [1.114, 0.258, 18.738], [9.844, 4.353, 21.412], [8.152, 0.402, 17.616], [4.605, 5.755, 20.929], [9.851, 0.476, 22.888], [1.094, 0.51, 20.93], [4.6, 7.014, 22.511], [6.241, 4.408, 19.37], [9.589, 6.868, 18.449], [9.853, 8.168, 22.941], [8.101, 8.483, 21.128], [4.603, 8.482, 21.122], [6.324, 9.676, 19.32], [4.417, 10.28, 16.775], [4.599, 1.767, 22.514], [6.636, 6.938, 18.522], [4.31, 6.285, 18.734], [4.636, 4.873, 17.371], [4.567, 0.187, 18.692], [5.799, 5.342, 14.709], [1.095, 1.768, 22.513], [6.829, 0.479, 14.621], [1.095, 3.234, 21.121], [1.097, 7.018, 22.508], [2.839, 9.778, 19.329], [7.871, 5.639, 16.62], [4.871, 0.384, 14.788], [6.354, 0.477, 22.886], [4.598, 3.229, 21.119], [2.847, 5.725, 22.873], [9.851, 9.605, 21.414], [8.094, 5.76, 20.931], [2.846, 4.348, 21.409], [8.095, 3.233, 21.123], [1.089, 5.758, 20.928], [5.929, 1.799, 18.778], [1.018, 1.299, 16.815], [0.681, 4.627, 17.115], [7.944, 1.675, 19.072], [4.172, 6.478, 12.677], [2.848, 8.165, 22.939], [3.256, 1.766, 18.555], [4.516, 3.321, 18.616], [10.124, 1.77, 18.935], [6.348, 5.725, 22.887], [4.618, 2.353, 15.192], [6.348, 8.167, 22.944], [8.45, 0.305, 15.642], [6.354, 9.6, 21.417], [8.106, 0.51, 20.932], [10.147, 2.928, 17.264], [3.285, 8.535, 15.912], [6.346, 4.352, 21.413], [4.512, 7.553, 17.133], [9.846, 2.919, 22.941], [2.848, 0.476, 22.881], [8.1, 7.015, 22.515], [2.847, 2.917, 22.939], [1.444, 9.363, 17.001], [10.028, 9.622, 19.282], [1.1, 8.485, 21.117], [9.844, 5.726, 22.883], [2.851, 9.601, 21.414], [10.1, 6.892, 15.144], [6.32, 6.884, 15.981], [4.836, 8.732, 14.74], [3.033, 4.521, 19.351], [7.917, 8.684, 16.278], [8.137, 8.638, 18.436], [8.197, 3.272, 17.926], [10.294, 10.19, 15.004], [0.6, 2.712, 13.311]]}, "structure_after_r2SCAN": {"cell_angstrom": [10.5, 10.5, 28.0], "elements": "O O Si O O O O Si Si O O Si O O O Si O O Si Si Si O O Si O O O Si O O Si Si O O O O O Si Si O O O Si Si O O Si O O Si O O O O O O O O O Si O Si Si O O O O Si Si O O Si O Hf O Hf O Hf Hf O O Hf Hf O O O O Hf O O O O O O O Hf O Hf O Hf O Hf O O Hf O O Hf O O O Hf O Hf O O O O O Hf O O O Hf O O O O Hf Hf O Hf Hf Hf O O O Hf O O O O O Hf Cs Ce O O O Ce O O Cs", "tags": "011101000101001110010010000011001100010010101110111010100001101011110111112211121121222211222112111112122111222222221111121112121221121222211222111111111", "positions_angstrom": [[2.293, 9.936, 7.031], [7.809, 0.526, 9.841], [5.11, 7.332, 11.772], [1.451, 6.114, 12.191], [10.026, 10.475, 7.237], [9.465, 6.994, 12.006], [7.614, 9.796, 5.928], [3.198, 8.731, 6.437], [0.568, 2.601, 8.504], [2.397, 10.081, 14.832], [9.346, 1.275, 5.14], [4.062, 10.343, 11.467], [1.461, 1.271, 8.512], [9.196, 4.045, 5.271], [5.853, 3.211, 12.35], [6.448, 5.842, 9.578], [4.254, 0.597, 12.851], [6.15, 9.936, 8.083], [1.002, 10.329, 7.931], [7.126, 3.694, 11.523], [3.392, 6.002, 7.313], [3.493, 7.612, 7.59], [7.881, 4.972, 12.23], [0.441, 7.893, 5.637], [5.853, 1.203, 6.122], [0.282, 7.858, 7.278], [1.754, 5.787, 7.38], [6.083, 5.442, 6.579], [7.797, 6.595, 10.096], [5.098, 0.41, 10.344], [0.398, 6.431, 8.089], [9.341, 2.633, 6.06], [6.651, 4.286, 10.049], [3.53, 2.289, 7.245], [2.081, 8.043, 5.365], [0.166, 2.857, 6.962], [4.703, 9.292, 5.955], [3.083, 3.378, 8.189], [6.062, 10.117, 6.467], [10.09, 9.16, 5.056], [2.385, 6.826, 14.622], [6.029, 2.026, 8.582], [1.056, 10.161, 15.73], [9.2, 10.286, 5.831], [0.838, 9.443, 9.26], [1.707, 3.637, 9.028], [0.99, 9.969, 10.773], [9.614, 5.577, 7.493], [10.227, 0.526, 11.09], [2.701, 5.974, 13.288], [9.765, 2.472, 9.433], [6.267, 6.156, 8.022], [6.681, 7.338, 12.355], [4.55, 5.86, 6.112], [2.47, 0.076, 11.047], [10.116, 6.56, 5.125], [7.469, 5.895, 5.806], [5.995, 3.833, 6.583], [8.076, 2.392, 7.04], [6.262, 0.57, 9.256], [4.435, 8.766, 11.541], [9.087, 5.544, 5.916], [8.992, 1.456, 10.455], [3.85, 4.76, 8.283], [0.87, 8.588, 11.597], [2.904, 4.384, 13.574], [5.214, 6.553, 10.342], [0.454, 7.05, 11.316], [6.465, 2.39, 7.065], [8.261, 2.496, 11.471], [0.438, 6.585, 9.716], [7.956, 6.511, 11.708], [9.73, 4.092, 19.236], [7.87, 4.915, 18.484], [4.486, 0.127, 20.827], [7.978, 1.388, 22.406], [9.113, 1.834, 15.606], [0.721, 5.453, 18.626], [4.716, 3.555, 13.954], [6.224, 2.54, 22.835], [2.34, 6.564, 18.408], [1.017, -0.076, 18.652], [9.724, 3.974, 21.304], [8.023, 0.024, 17.522], [4.485, 5.376, 20.821], [9.731, 0.098, 22.78], [0.974, 0.132, 20.822], [4.48, 6.636, 22.403], [6.088, 4.061, 19.249], [9.476, 6.486, 18.38], [9.734, 7.789, 22.833], [7.981, 8.104, 21.02], [4.483, 8.103, 21.014], [6.213, 9.312, 19.217], [4.304, 9.981, 16.706], [4.479, 1.389, 22.406], [6.527, 6.577, 18.421], [4.212, 5.92, 18.624], [4.515, 4.55, 17.235], [4.454, -0.173, 18.636], [5.669, 5.065, 14.587], [0.976, 1.389, 22.405], [6.713, 0.143, 14.556], [0.975, 2.856, 21.013], [0.977, 6.64, 22.4], [2.722, 9.403, 19.226], [7.754, 5.296, 16.526], [4.758, 0.121, 14.756], [6.234, 0.098, 22.778], [4.478, 2.85, 21.011], [2.727, 5.347, 22.765], [9.731, 9.226, 21.306], [7.974, 5.382, 20.822], [2.726, 3.97, 21.301], [7.975, 2.855, 21.015], [0.969, 5.38, 20.82], [5.792, 1.445, 18.684], [0.89, 0.973, 16.732], [0.582, 4.27, 17.0], [7.812, 1.302, 18.978], [4.094, 6.442, 12.621], [2.728, 7.786, 22.831], [3.111, 1.395, 18.49], [4.384, 2.956, 18.443], [9.978, 1.395, 18.849], [6.229, 5.347, 22.779], [4.57, 2.098, 15.226], [6.228, 7.788, 22.836], [8.346, -0.025, 15.56], [6.234, 9.222, 21.309], [7.986, 0.131, 20.824], [10.012, 2.598, 17.212], [3.189, 8.238, 15.884], [6.227, 3.973, 21.305], [4.437, 7.245, 17.063], [9.726, 2.54, 22.833], [2.728, 0.097, 22.773], [7.98, 6.636, 22.407], [2.727, 2.538, 22.831], [1.345, 9.033, 16.896], [9.922, 9.256, 19.172], [0.98, 8.106, 21.009], [9.724, 5.348, 22.775], [2.731, 9.222, 21.306], [10.014, 6.516, 15.077], [6.234, 6.597, 15.884], [4.698, 8.485, 14.655], [2.929, 4.158, 19.23], [7.828, 8.317, 16.167], [8.051, 8.277, 18.353], [8.049, 2.905, 17.848], [10.19, 9.868, 14.911], [0.78, 2.321, 13.454]]}, "run_times": ["melt and quench of 2 cells with the learned potential PET-MAD, 64 runs (153 atoms): 3,071 to 5,132 s each on 4 vCPUs (AMD EPYC, Intel Xeon).", "r²SCAN relaxation, 125 runs (153 atoms): 310 to 4,930 s each on 16 vCPUs (AMD EPYC, Intel Xeon).", "HSE06 single point, 4 runs (153 atoms): 398 to 984 s each on 16 vCPUs (AMD EPYC, Intel Xeon).", "r²SCAN relaxation, with no result as it passed its time limit: 21,604 s on 16 vCPUs (AMD EPYC)."]}